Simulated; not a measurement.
{"material": "ZrSe₂ on SnS₂", "family": "stacked monolayers of unlike semiconductors", "design": {"first": "SnS2", "second": "ZrSe2"}, "what": "The band offsets of one monolayer on another. The barrier for an electron is the second sheet's conduction edge less the first's, and for a hole the first's valence edge less the second's. Where a sheet's two faces are of different elements, the one named last faces the other sheet. A polar sheet's free structure may be given either way up. No sheet's stability was tested. Structures are Cartesian, in Å.", "method": "Each free sheet is relaxed in r²SCAN+rVV10 within its structure type, after a rough relaxation in PBEsol. Its band edges against the vacuum are HSE06's, with r²SCAN's shift by spin–orbit coupling. A slightly strained common cell, relaxed in r²SCAN+rVV10, adds the dipole that joining makes. It stands for a twisted or incommensurate stack, on which the spacing and binding depend. The sheets' mixing of states and screening of each other are left out, as are excitons, and an alloy is one ordered cell. All is in VASP, without spin polarisation.", "check_against_measurements": {"summary": "No barrier for electrons was scored against a measurement in this family. Five between dichalcogenides of Mo, W or Pt were missed by 0.07 eV on average (Baranowski 2017, Li 2021, Catanzaro 2023, Zhao 2024, Zhang 2025). The one that was found for another sheet, from MoS₂ into BN, is converted from two measurements for holes that disagree (Xing 2020, Huberich 2026), and the calculation is 1.3 eV under their mean. The barrier for holes failed its check, mostly through doubtful measurements that it missed by up to 2.8 eV, as from WSe₂ into SnS₂ (Zribi 2019). It was 0.4 to 0.5 eV too small into BN from three dichalcogenides (Ulstrup 2019, Sushko 2020, Magorrian 2022), and 0.4 too large from MoSe₂ into PbI₂ (Xiao 2020). From WS₂ into GaS it is 0.97 eV, against 0.58 for stoichiometric GaS and 0.92 for a sulphur-poor film (Lu 2021). The least change below is a guess from those misses. No binding energy was checked.", "properties": {"barrier for electrons": {"bar": "unchecked", "least_change_taken_as_resolved": "0.6 eV"}}, "failed": {"barrier for holes": "an error in a change of 1.12 eV, against a bar of 0.35 and 1.07 for predicting no change, mostly through three doubtful measurements among nine"}}, "caution": "Some of these results are doubtful; see the notes after them.", "first": {"name": "SnS2", "formula": "SnS2", "structure_type": "octahedra, like CdI₂", "edges_against_the_facing_vacuum_eV": {"r2SCAN": {"valence": -7.094, "conduction": -5.125}, "HSE06": {"valence": -7.396, "conduction": -4.936}, "HSE06_with_spin_orbit_shift": {"valence": -7.391, "conduction": -4.934}}, "edges_in_this_cell's_zone": ["0.28 Å⁻¹ from Γ", "M"], "gap_eV": 2.457, "least_direct_gap_eV": 2.74, "vacuum_rise_from_far_to_facing_side_eV": 0.0, "before_relaxing": {"symbols": ["S", "Sn", "S"], "cell": [[3.4892, 0.0, 0.0], [-1.7446, 3.021736, 0.0], [0.0, 0.0, 16.753491]], "positions": [[-0.0, 2.014491, 7.0], [0.0, 0.0, 8.376745], [1.7446, 1.007245, 9.753491]]}, "relaxed": {"symbols": ["S", "Sn", "S"], "cell": [[3.656027, 0.0, 0.0], [-1.828014, 3.166213, 0.0], [0.0, 0.0, 16.933342]], "positions": [[-0.0, 2.110808, 7.0], [-0.0, 0.0, 8.466671], [1.828014, 1.055404, 9.933342]]}}, "second": {"name": "ZrSe2", "formula": "ZrSe2", "structure_type": "octahedra, like CdI₂", "edges_against_the_facing_vacuum_eV": {"r2SCAN": {"valence": -5.984, "conduction": -5.126}, "HSE06": {"valence": -6.212, "conduction": -4.981}, "HSE06_with_spin_orbit_shift": {"valence": -6.053, "conduction": -4.978}}, "edges_in_this_cell's_zone": ["Γ", "M"], "gap_eV": 1.075, "least_direct_gap_eV": 1.757, "vacuum_rise_from_far_to_facing_side_eV": -0.0, "before_relaxing": {"symbols": ["Se", "Zr", "Se"], "cell": [[3.8896, 0.0, 0.0], [-1.9448, 3.368492, 0.0], [0.0, 0.0, 17.069465]], "positions": [[0.0, 2.245662, 7.0], [0.0, 0.0, 8.534733], [1.9448, 1.122831, 10.069465]]}, "relaxed": {"symbols": ["Se", "Zr", "Se"], "cell": [[3.796468, 0.0, 0.0], [-1.898234, 3.287837, 0.0], [0.0, 0.0, 17.132523]], "positions": [[-0.0, 2.191892, 7.0], [-0.0, 0.0, 8.566262], [1.898234, 1.095946, 10.132523]]}}, "alignment": "type I, with both carriers lowest in ZrSe₂", "barriers_from_first_into_second_eV": {"electron": -0.003, "hole": -1.379}, "stack": {"principal_strains": [[-0.0012, -0.0012], [0.0012, 0.0012]], "spacing_A": 3.39, "rigid_binding_meV_per_A2": 12.96, "rise_of_second_sheet_by_the_dipole_eV": 0.042, "before_relaxing": {"symbols": ["S", "Sn", "S", "S", "Sn", "S", "S", "Sn", "S", "S", "Sn", "S", "S", "Sn", "S", "S", "Sn", "S", "S", "Sn", "S", "S", "Sn", "S", "S", "Sn", "S", "S", "Sn", "S", "S", "Sn", "S", "S", "Sn", "S", "S", "Sn", "S", "Se", "Zr", "Se", "Se", "Zr", "Se", "Se", "Zr", "Se", "Se", "Zr", "Se", "Se", "Zr", "Se", "Se", "Zr", "Se", "Se", "Zr", "Se", "Se", "Zr", "Se", "Se", "Zr", "Se", "Se", "Zr", "Se", "Se", "Zr", "Se", "Se", "Zr", "Se"], "cell": [[13.166682, 0.0, 0.0], [-6.583343, 11.402679, 0.0], [0.0, 0.0, 23.404865]], "positions": [[-1.519235, 9.063668, 7.0], [-3.038467, 10.52555, 8.466671], [-3.544878, 8.478915, 9.933342], [2.025641, 8.186539, 7.0], [0.506409, 9.648421, 8.466671], [-2e-06, 7.601786, 9.933342], [5.570517, 7.30941, 7.0], [4.051285, 8.771292, 8.466671], [3.544874, 6.724657, 9.933342], [9.115393, 6.432281, 7.0], [7.596161, 7.894163, 8.466671], [7.08975, 5.847528, 9.933342], [-0.506413, 5.555152, 7.0], [-2.025645, 7.017033, 8.466671], [-2.532056, 4.970398, 9.933342], [3.038463, 4.678022, 7.0], [1.519231, 6.139904, 8.466671], [1.01282, 4.093269, 9.933342], [6.583339, 3.800893, 7.0], [5.064107, 5.262775, 8.466671], [4.557696, 3.21614, 9.933342], [10.128215, 2.923764, 7.0], [8.608983, 4.385646, 8.466671], [8.102572, 2.339011, 9.933342], [0.50641, 2.046635, 7.0], [-1.012822, 3.508517, 8.466671], [11.647448, 1.461882, 9.933342], [4.051286, 1.169506, 7.0], [2.532054, 2.631388, 8.466671], [2.025643, 0.584753, 9.933342], [7.596162, 0.292377, 7.0], [6.07693, 1.754258, 8.466671], [-1.012825, 11.110303, 9.933342], [4.557695, 10.817927, 7.0], [9.621806, 0.877129, 8.466671], [2.532051, 10.233173, 9.933342], [-5.064111, 9.940798, 7.0], [0.0, 0.0, 8.466671], [6.076927, 9.356044, 9.933342], [9.087787, 0.169999, 16.404865], [10.185011, 2.070447, 14.838603], [7.990564, 2.070446, 13.272342], [5.796116, 5.871339, 16.404865], [6.893339, 7.771786, 14.838603], [4.698892, 7.771786, 13.272342], [5.796117, 2.070446, 16.404865], [6.89334, 3.970893, 14.838603], [4.698893, 3.970893, 13.272342], [-0.787226, 9.672232, 16.404865], [6.893341, 0.17, 14.838603], [4.698894, 0.17, 13.272342], [2.504445, 7.771786, 16.404865], [3.601668, 9.672233, 14.838603], [1.407221, 9.672232, 13.272342], [2.504446, 3.970893, 16.404865], [3.601669, 5.87134, 14.838603], [1.407222, 5.871339, 13.272342], [2.504447, 0.169999, 16.404865], [3.60167, 2.070447, 14.838603], [1.407223, 2.070446, 13.272342], [-0.787225, 5.871339, 16.404865], [0.309998, 7.771786, 14.838603], [-1.884449, 7.771786, 13.272342], [-0.787224, 2.070446, 16.404865], [0.309999, 3.970893, 14.838603], [-1.884448, 3.970893, 13.272342], [5.796115, 9.672232, 16.404865], [0.31, 0.17, 14.838603], [11.282235, 0.17, 13.272342], [-4.078896, 7.771786, 16.404865], [-2.981672, 9.672233, 14.838603], [-5.17612, 9.672232, 13.272342], [9.087787, 3.970893, 16.404865], [-2.981672, 5.87134, 14.838603], [7.990563, 5.871339, 13.272342]]}, "relaxed": {"symbols": ["S", "Sn", "S", "S", "Sn", "S", "S", "Sn", "S", "S", "Sn", "S", "S", "Sn", "S", "S", "Sn", "S", "S", "Sn", "S", "S", "Sn", "S", "S", "Sn", "S", "S", "Sn", "S", "S", "Sn", "S", "S", "Sn", "S", "S", "Sn", "S", "Se", "Zr", "Se", "Se", "Zr", "Se", "Se", "Zr", "Se", "Se", "Zr", "Se", "Se", "Zr", "Se", "Se", "Zr", "Se", "Se", "Zr", "Se", "Se", "Zr", "Se", "Se", "Zr", "Se", "Se", "Zr", "Se", "Se", "Zr", "Se", "Se", "Zr", "Se"], "cell": [[13.166682, 0.0, 0.0], [-6.583343, 11.402679, 0.0], [0.0, 0.0, 23.459091]], "positions": [[-1.520494, 9.062079, 7.001717], [-3.03921, 10.526001, 8.470365], [-3.545751, 8.477978, 9.942716], [2.024716, 8.188132, 7.001998], [0.505867, 9.647735, 8.471075], [0.001275, 7.601888, 9.943158], [5.572172, 7.310934, 7.000869], [4.051965, 8.770865, 8.471043], [3.543574, 6.722903, 9.941997], [9.114741, 6.433646, 7.000782], [7.597147, 7.894922, 8.47026], [7.080943, 5.846413, 9.935142], [-0.505278, 5.555533, 7.002164], [-2.025395, 7.017459, 8.471987], [-2.535759, 4.973409, 9.938866], [3.037744, 4.677763, 7.001146], [1.519061, 6.140251, 8.47286], [1.012116, 4.092931, 9.942434], [6.583073, 3.801121, 7.0], [5.064235, 5.26356, 8.46874], [4.558248, 3.208665, 9.933099], [10.1281, 2.922096, 7.000563], [8.609393, 4.386222, 8.467559], [8.103997, 2.343798, 9.928494], [0.506824, 2.045758, 7.002374], [-1.012949, 3.508132, 8.470865], [11.648616, 1.467141, 9.939738], [4.049899, 1.16961, 7.000538], [2.530989, 2.631921, 8.470179], [2.028312, 0.582065, 9.941933], [7.596959, 0.291678, 7.000356], [6.076181, 1.754226, 8.466946], [-1.008156, 11.108377, 9.936816], [4.558695, 10.818196, 7.002176], [9.621782, 0.875652, 8.468546], [2.535937, 10.236048, 9.938879], [-5.06436, 9.940758, 7.002132], [3.3e-05, -0.000497, 8.47143], [6.075775, 9.356624, 9.943338], [9.088328, 0.16859, 16.459091], [10.184616, 2.06984, 14.893097], [7.989691, 2.068469, 13.341253], [5.796684, 5.871874, 16.459054], [6.892905, 7.771515, 14.892701], [4.700774, 7.773344, 13.325462], [5.795816, 2.070504, 16.458759], [6.893183, 3.971125, 14.893158], [4.699704, 3.975771, 13.335596], [-0.787407, 9.672216, 16.458842], [6.89325, 0.169754, 14.893695], [4.694863, 0.172242, 13.332461], [2.505015, 7.771476, 16.458553], [3.601331, 9.672839, 14.89326], [1.403942, 9.670567, 13.328457], [2.503844, 3.971307, 16.4588], [3.602034, 5.871297, 14.894217], [1.407596, 5.872399, 13.324214], [2.503754, 0.169972, 16.458922], [3.601664, 2.070078, 14.893063], [1.406154, 2.072119, 13.325109], [-0.786827, 5.871279, 16.458961], [0.309482, 7.771563, 14.894104], [-1.884254, 7.771801, 13.32463], [-0.786868, 2.069828, 16.458599], [0.310106, 3.970925, 14.893826], [-1.882111, 3.967494, 13.329338], [5.796724, 9.672157, 16.458781], [0.310293, 0.169541, 14.892994], [11.281454, 0.166072, 13.327439], [-4.078, 7.772573, 16.458584], [-2.982243, 9.672287, 14.893066], [-5.17568, 9.673048, 13.322952], [9.08869, 3.971254, 16.459013], [-2.981645, 5.870552, 14.894112], [7.995603, 5.871422, 13.333629]]}}, "notes_on_the_results": {"warnings": ["One barrier is too near zero for this method to settle the type of alignment."]}, "run_times": ["r²SCAN+rVV10 relaxation of a free sheet in VASP, on 9×9 k-points (3 atoms): 256 s on 16 vCPUs (AMD EPYC).", "r²SCAN and HSE06 bands of a free sheet in VASP, on 18×18 k-points (3 atoms): 174 s on 16 vCPUs (Intel Xeon).", "r²SCAN bands of a free sheet with spin–orbit coupling in VASP, on 36×36 k-points (3 atoms): 240 s on 16 vCPUs (Intel Xeon).", "r²SCAN+rVV10 relaxation of a free sheet in VASP, on 8×8 k-points (3 atoms): 303 s on 16 vCPUs (Intel Xeon).", "r²SCAN and HSE06 bands of a free sheet in VASP, on 12×12 k-points (3 atoms): 206 s on 16 vCPUs (AMD EPYC).", "r²SCAN bands of a free sheet with spin–orbit coupling in VASP, on 24×24 k-points (3 atoms): 168 s on 16 vCPUs (AMD EPYC).", "r²SCAN+rVV10 search for the stack's spacing in VASP, on 2×2 k-points (75 atoms): 907 s on 60 vCPUs (Intel Xeon).", "r²SCAN+rVV10 relaxation of the stack in VASP, on 2×2 k-points (75 atoms): 704 s on 60 vCPUs (Intel Xeon).", "r²SCAN+rVV10 energy and dipole of the stack in VASP, on 2×2 k-points (75 atoms): 1,127 s on 60 vCPUs (AMD EPYC).", "r²SCAN+rVV10 energy and dipole of the stack's lower sheet in VASP, on 2×2 k-points (39 atoms): 444 s on 60 vCPUs (AMD EPYC).", "r²SCAN+rVV10 energy and dipole of the stack's upper sheet in VASP, on 2×2 k-points (36 atoms): 247 s on 60 vCPUs (Intel Xeon)."]}